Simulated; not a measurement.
{"formula": "ZnInSnCl5", "space_group": "C2/c", "property": "effective masses", "method": {"name": "r²SCAN+rVV10 without spin–orbit coupling or phonons, as the bare bands' conductivity masses, averaged over each edge's carriers at 300 K", "program": "The DFT code and BoltzTraP2 26.3.1", "known_error": "In our tests against HSE06 with spin–orbit coupling, r²SCAN's mean masses were 8% off for the electrons of 12 semiconductors and 13% off for the holes of nine, which were mostly too light."}, "notes": ["A carrier's mass is the harmonic mean over directions.", "The distance to the next band is the least at one k-point, among the states within 0.1 eV of the edge.", "Spin–orbit coupling on its heavy atoms can change the masses markedly.", "Coordinates of k are in the reciprocal axes of the conventional cell.", "The remaining notes are on the crystal's structure and ground state.", "The gap of a halide in r²SCAN+rVV10 is typically 25 to 35% too narrow, by our tests."], "structure": {"cell": {"a": 8.878, "b": 12.123, "c": 9.565, "beta": 114.18}, "sites": [["Zn", "4e", 0, 0.3166, 0.25], ["In", "4e", 0, 0.6495, 0.25], ["Sn", "4a", 0, 0, 0], ["Cl", "4e", 0, 0.8918, 0.25], ["Cl", "8f", 0.1284, 0.2115, 0.1351], ["Cl", "8f", 0.1749, 0.4215, 0.4473]], "relaxed_in": "r²SCAN+rVV10", "starting_structure": "a calculated one from the Alexandria database"}, "values": {"electron_mass_mₑ": 1.6, "electron_masses_by_direction_mₑ": {"at 7° from a": 1.2, "along b": 1.3, "at 7° from the normal to the ab plane": 3.3}, "electron_density_of_states_mass_mₑ": 5.3, "effective_density_of_conduction_states_at_300_K_per_cm3": 3e+20, "conduction_bottom_at": "near k = (0.22, 0, −0.09)", "distance_to_the_next_conduction_band_eV": 0.01, "hole_mass_mₑ": 2.1, "hole_masses_by_direction_mₑ": {"at 9° from [10−1]": 1.1, "along b": 2.9, "at 14° from [101]": 5.0}, "hole_density_of_states_mass_mₑ": 3.1, "effective_density_of_valence_states_at_300_K_per_cm3": 1.4e+20, "valence_top_at": "near k = (0.18, 0.94, 0.1)", "distance_to_the_next_valence_band_eV": 0.07}, "ground_state": {"method": "r²SCAN+rVV10", "program": "dft", "energy_above_hull_meV_per_atom": 75, "magnetic_order": "none"}, "run_times": {"this_property": ["r²SCAN+rVV10 single point with band energies, 6 runs (16 atoms, 3×3×3 k-mesh): from 9 s (bands at 39 k-points) to 34 s (bands at 267 k-points) on 16 vCPUs (Intel Xeon), summing to 2.4 min.", "r²SCAN+rVV10 single point with band energies (16 atoms, 3×3×3 k-mesh, bands at 2 k-points): 22 s on 4 vCPUs (Intel Xeon).", "BoltzTraP2, band interpolation and Boltzmann transport (16 atoms, 6 bands, 588 irreducible k-points): 26 s on 4 vCPUs (AMD EPYC).", "Together these used 41 vCPU-minutes."]}}